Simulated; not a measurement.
{"step": "N• + H₂ → N–H + H", "site": "a dangling bond on N, backed by three Ga", "place": "1.1 Å into the GaN from interface 2, the N face, (000-1), of GaN under HfO₂", "stack": "HfO₂ on GaN(0001)", "series": ["the step X• + H₂ → X–H + H (X is the site's own atom), at the dangling bonds in a stack of HfO₂ on GaN(0001)"], "model": "The clean cell has 263 atoms and is 11.5 × 11.5 Å in the plane. It repeats 13 Å of GaN and 10 Å of amorphous HfO₂, with no vacuum. The cell is a periodic stack of 13 Å of GaN(0001), at its own r²SCAN lattice in the plane, and 10 Å of amorphous HfO₂, of about 9.7 g/cm³. The channel's two faces have 14 Ga–O, 12 N–Hf, 3 N–H and 1 Ga–H bonds. The film has just enough oxygen to close every shell. The learned potentials NEP89 and PET-MAD melted the film and cooled it over about 110 ps, with restraints that kept the faces' chosen bonds, the layers and a small dipole, and kept it from crystallising. It was chosen from several such quenches for a clean gap and a weak field in the channel, in r²SCAN. r²SCAN made and undid 12 defects in it, to let it settle, and relaxed its atoms and its period. A real interface has many local structures, and this is only one model.", "method": "Plane-wave PAW DFT in our DFT code, with waves that fade out about a cutoff of 510 eV and end at 561, the one k-point (¼, ¼, ¼) and 0.01 eV of Gaussian smearing. A model of springs sketched routes for this step, with its possible partners and the sides from which they meet. PET-MAD and another learned potential followed those, and proposed 4 routes. The meta-GGA r²SCAN took a single point at each one's top, and relaxed the ends of each, with all atoms free in a fixed lattice. It ran a climbing-image nudged elastic band of five inner images on 1 of them. The screened hybrid HSE06 then relaxed that route's ends and band again. The values in the double range-separated hybrid HISS and the long-range corrected hybrid LC-ωPBE are single points on HSE06's structures. The values in r²SCAN+rVV10 and the GGA RPBE are single points on r²SCAN's structures. The periodic images of each stage's fitted dipole are removed by this study's own model of layered dielectrics. Every functional's start, top and end were solved with a search for lower electronic states. This is one step at one site of one model, and another mechanism can be lower. The energies have no vibrations, tunnelling or temperature.", "known_errors": "Against 10 measured activation energies of H₂'s reaction with dangling bonds and of the H's loss, with zero-point terms, HSE06 was 0.35 eV off on average (16% of their size). That missed our marks, but beat predicting no change between like cases. The others' mean misses were: HISS 0.36 eV (17%), r²SCAN 0.39 eV (18%). At the Si and Ge of a channel, its barriers counted from H₂ in the gas were on average 0.33 eV too low (21%), and its energies to free an H atom 0.48 eV too high (18%). Some of the measured barriers count from H₂ dissolved in the oxide, which could move that first error by 0.1 eV (6%) either way. Those are all in Si, SiGe, SiC or SiO₂, and no other material's, passivant's or step's energy was checked. In 162 cases drawn at random, a wider search from another seed found a top over 0.1 eV lower in r²SCAN for 11, by up to 1.05 eV (65% of its barrier). In 124 cases, VASP's r²SCAN barrier on the same structures differed by 0.01 eV on average (0.9%). A site alone was relaxed once from the clean stack's structure, with no search for lower forms. ", "notes": ["In HSE06 the H that is given off ends bonded to N10, and not as a free atom.", "In HSE06 an atom over 5 Å away moves by over 0.4 Å between the ends, so the energies may include a change in the stack itself.", "In HSE06 and r²SCAN the start lies under 0.03 eV below the top, and so is hardly a minimum.", "In r²SCAN the H that is given off ends bonded to Hf230 and Hf252, and not as a free atom.", "The two paths differ in whether N10–Hf230, Hf178–O186, O206–Hf226, N10–H265, Hf184–O186, Hf230–O237, Hf230–H265 and Hf252–H265 change, so some of the functionals' spread may come from that.", "In RPBE the top's final energy lies 0.02 eV under an end's, which stands for it."], "conventions": "The reaction energy is the end's less the start's. Each is this route's own local minimum, with the reactants or the products side by side, and their lowest form can lie well under it. Atoms keep their numbers in the clean stack, but for added ones and the site's own H, which follow those, and z runs across the layers. Each near atom is given in one periodic image, so a bond may cross the cell's edge. An IAO charge is an atom's charge in our DFT code's intrinsic atomic orbitals.", "bonds_in_HSE06": {"broken": ["N10–Hf230", "Hf178–O186", "Hf188–H265", "O206–Hf226", "H264–H265"], "formed": ["N10–H265", "N15–H264", "Hf184–O186", "Hf230–O237"]}, "barrier_eV": {"HSE06": 0.02, "HISS": 0.1, "LC-ωPBE": 0.1, "r²SCAN": 0.01, "r²SCAN+rVV10": 0.01, "RPBE": 0.0}, "reverse_barrier_eV": {"HSE06": 1.38, "HISS": 1.54, "LC-ωPBE": 1.44, "r²SCAN": 0.96, "r²SCAN+rVV10": 0.95, "RPBE": 0.9}, "reaction_energy_eV": {"HSE06": -1.36, "HISS": -1.45, "LC-ωPBE": -1.34, "r²SCAN": -0.95, "r²SCAN+rVV10": -0.94, "RPBE": -0.9}, "eV over the neutral dangling bond alone and H₂ in the gas": {"start": {"HSE06": 0.77, "HISS": 0.71, "LC-ωPBE": 0.75, "r²SCAN": 0.69, "r²SCAN+rVV10": 0.57, "RPBE": 1.16}, "top": {"HSE06": 0.79, "HISS": 0.81, "LC-ωPBE": 0.85, "r²SCAN": 0.71, "r²SCAN+rVV10": 0.58, "RPBE": 1.16}, "end": {"HSE06": -0.59, "HISS": -0.73, "LC-ωPBE": -0.6, "r²SCAN": -0.25, "r²SCAN+rVV10": -0.38, "RPBE": 0.26}}, "eV over the neutral passivated site alone and a free H atom": {"start": {"HSE06": 0.84, "HISS": 0.82, "LC-ωPBE": 0.9, "r²SCAN": 0.57, "r²SCAN+rVV10": 0.49, "RPBE": 0.88}, "top": {"HSE06": 0.86, "HISS": 0.92, "LC-ωPBE": 1.0, "r²SCAN": 0.58, "r²SCAN+rVV10": 0.5, "RPBE": 0.88}, "end": {"HSE06": -0.52, "HISS": -0.63, "LC-ωPBE": -0.44, "r²SCAN": -0.38, "r²SCAN+rVV10": -0.45, "RPBE": -0.02}}, "reaction_energy_between_the_separated_parts_eV": {"HSE06": -0.07, "HISS": -0.11, "LC-ωPBE": -0.16, "r²SCAN": 0.13, "r²SCAN+rVV10": 0.08, "RPBE": 0.27}, "agreement_of_the_functionals": {"spread_of_the_barrier": "0.10 eV, where HSE06's barrier is 0.02 eV", "all_give_the_reaction_energy_one_sign": true}, "paths": {"HSE06": {"distance_along_it_angstrom": [0.0, 0.4, 1.14, 1.88, 2.76, 3.46, 4.32], "uncorrected_energy_eV": [0.0, 0.02, -0.54, -0.8, -1.13, -1.3, -1.35], "lengths_angstrom": {"N10–Hf230": [2.41, 2.4, 2.4, 2.43, 2.53, 2.82, 3.1], "N10–H265": [2.65, 2.79, 2.53, 1.98, 1.23, 1.06, 1.04], "N15–H264": [1.75, 1.46, 1.02, 1.01, 1.01, 1.02, 1.02], "Hf178–O186": [2.52, 2.51, 2.53, 2.53, 2.59, 2.88, 3.16], "Hf184–O186": [3.11, 3.09, 3.09, 3.08, 3.04, 2.89, 2.71], "Hf188–H265": [2.46, 2.35, 2.56, 3.14, 3.95, 4.24, 4.32], "O206–Hf226": [2.52, 2.52, 2.54, 2.57, 2.61, 2.64, 2.86], "Hf230–O237": [3.13, 3.17, 3.15, 3.16, 3.11, 2.82, 2.31], "H264–H265": [0.76, 0.82, 1.75, 2.22, 2.73, 2.88, 3.0]}}, "r²SCAN": {"distance_along_it_angstrom": [0.0, 0.35, 0.74, 1.23, 1.67, 2.14, 2.61], "uncorrected_energy_eV": [0.0, 0.01, -0.34, -0.48, -0.61, -0.84, -0.95], "lengths_angstrom": {"N15–H264": [1.73, 1.48, 1.05, 1.02, 1.02, 1.02, 1.02], "Hf188–H265": [2.43, 2.32, 2.29, 2.53, 2.92, 3.28, 3.67], "Hf230–H265": [3.37, 3.57, 3.5, 3.13, 2.81, 2.55, 2.43], "Hf252–H265": [3.15, 3.15, 3.12, 2.95, 2.67, 2.35, 2.17], "H264–H265": [0.77, 0.81, 1.28, 1.76, 2.02, 2.35, 2.61]}}}, "hydrogen's_vibrations_in_r²SCAN": {"moving_atoms_with_all_others_held": ["H264", "H265"], "harmonic_modes_per_cm": {"start": [308, 493, 590, 762, 809, 3808], "top": ["357i", 384, 615, 886, 963, 2904], "end": [488, 716, 840, 927, 969, 3366], "H₂ in the gas": [4437]}, "zero_point_energy_to_add_eV": {"barrier": {"H": -0.063, "D": -0.045}, "top_over_H₂_in_the_gas": {"H": 0.08, "D": 0.06}, "reverse_barrier": {"H": -0.096, "D": -0.068}, "reaction_energy": {"H": 0.033, "D": 0.023}}}, "rates": {"about": "Estimates as (kT/h) exp(−barrier/kT), with any zero-point term above, and with no entropy or tunnelling. They are for atoms that already lie as at that end, so the supply of a reactant isn't in them. A barrier under 0.15 eV has none, nor has a path with no top between its ends, or an end that is held or that lies over a dip. The isotope ratio is from the harmonic partition functions of the modes above. An error of 0.1 eV is a factor of 18 at 125 °C, and of 6 at 400 °C.", "reverse at 125 °C": {"log10_per_second": {"HSE06": -3.3, "HISS": -5.4, "LC-ωPBE": -4.1, "r²SCAN": 2.0, "r²SCAN+rVV10": 2.1, "RPBE": 2.7}, "spread_in_decades": 8.1, "rate_over_that_with_D_for_every_moving_H": 2.3}, "reverse at 400 °C": {"log10_per_second": {"HSE06": 3.5, "HISS": 2.3, "LC-ωPBE": 3.1, "r²SCAN": 6.7, "r²SCAN+rVV10": 6.8, "RPBE": 7.1}, "spread_in_decades": 4.8, "rate_over_that_with_D_for_every_moving_H": 1.8}}, "electrons_in_HSE06": {"gap of GaN, eV": 3.21, "start": {"iao_charges": {"H264": 0.03, "H265": 0.05, "N15": -0.62}, "hirshfeld_spins": {"N15": 0.69}, "localised orbitals over the valence edge of GaN": [{"eV": 2.03, "spin": "down", "filling": 0.0, "largest_shares": {"N15": 0.57}}]}, "top": {"iao_charges": {"H264": 0.09, "H265": 0.02, "N15": -0.66}, "hirshfeld_spins": {"N15": 0.57, "H265": 0.14}, "localised orbitals over the valence edge of GaN": [{"eV": 1.97, "spin": "down", "filling": 0.0, "largest_shares": {"N15": 0.46, "H265": 0.18, "H264": 0.09}}]}, "end": {"iao_charges": {"H264": 0.29, "H265": 0.24, "N15": -0.83}, "hirshfeld_spins": {"Hf252": 0.4, "H265": 0.07, "N10": 0.07}, "localised orbitals over the valence edge of GaN": [{"eV": 3.35, "spin": "up", "filling": 1.0, "largest_shares": {"Hf252": 0.28, "H265": 0.2, "O208": 0.07, "N10": 0.05}}]}}, "ends_in_HSE06": {"start": [{"atom": "H264", "bonds_angstrom": {"H265": 0.765}}, {"atom": "H265", "bonds_angstrom": {"H264": 0.765, "Hf188": 2.459}, "bond_angles_degrees": [86.3]}, {"atom": "N15", "bonds_angstrom": {"Ga30": 1.939, "Ga24": 1.953, "Ga16": 1.967}, "bond_angles_degrees": [114.6, 117.6, 121.1]}], "end": [{"atom": "H264", "bonds_angstrom": {"N15": 1.015}}, {"atom": "H265", "bonds_angstrom": {"N10": 1.039}}, {"atom": "N15", "bonds_angstrom": {"H264": 1.015, "Ga24": 1.925, "Ga30": 1.946, "Ga16": 1.975}, "bond_angles_degrees": [103.9, 104.3, 106.2, 113.0, 113.7, 114.4]}]}, "near_atoms_in_HSE06_angstrom": {"start": {"H265": [0.06, 0.24, -0.04], "H264": [-0.01, -0.37, 0.41], "O242": [1.44, 0.17, -1.7], "N15": [0.04, -1.02, 2.03], "O208": [-1.75, -0.18, -1.53], "Hf188": [0.02, -1.34, -1.92], "O189": [1.56, -1.98, -0.68], "Ga24": [-1.27, 0.4, 2.33], "N10": [-0.79, 2.14, 1.6], "Hf213": [2.86, -0.44, -0.3], "O249": [1.52, 2.44, -0.57], "N1": [2.33, 1.14, 1.68], "Ga16": [1.89, -0.54, 2.48], "Hf252": [-2.99, 0.97, -0.4], "O258": [-0.59, -3.08, -0.88], "N6": [-3.0, -0.04, 1.57], "Ga28": [1.0, 2.45, 2.33], "Hf230": [-0.11, 3.58, -0.2], "Ga30": [-0.47, -2.89, 2.18], "O169": [-2.16, 3.04, -0.59], "N39": [-1.27, 0.31, 4.28], "Ga25": [-2.19, 3.33, 2.28], "O206": [4.24, -1.15, -1.49], "N31": [1.83, -0.51, 4.39], "Ga60": [0.03, -1.02, 4.89], "N45": [-0.4, -2.8, 4.21], "O186": [1.25, 3.29, -4.27], "O237": [2.69, 4.78, -0.95], "Hf178": [0.26, 5.25, -3.04], "Hf226": [-5.74, 0.73, -2.26], "Hf184": [3.93, 1.84, -4.89]}, "top, those over 0.1 Å from the start": {"H265": [0.0, 0.0, 0.0], "H264": [0.01, -0.57, 0.58]}, "end, those over 0.1 Å from the start": {"H265": [-0.85, 1.83, 0.82], "H264": [0.08, -1.01, 0.86], "N15": [0.02, -1.05, 1.88], "O208": [-1.78, -0.29, -1.62], "O189": [1.41, -1.86, -0.54], "Ga24": [-1.31, 0.24, 2.39], "N10": [-0.82, 2.05, 1.83], "Hf213": [2.78, -0.37, -0.29], "O249": [1.62, 2.37, -0.64], "Hf252": [-2.92, 0.85, -0.36], "Hf230": [0.32, 3.89, -0.39], "O169": [-1.8, 3.35, -0.54], "O206": [4.1, -1.21, -1.42], "O186": [1.43, 2.98, -4.6], "O237": [2.43, 4.76, -0.73], "Hf178": [0.31, 5.56, -3.15], "Hf226": [-5.62, 0.85, -2.31]}}, "other_routes_in_r²SCAN": ["Its end relaxed to quite another structure.", "Its end relaxed to quite another structure."], "run_times": ["r²SCAN relaxation in our DFT code (263 atoms): 176 s on 16 vCPUs (AMD EPYC).", "r²SCAN single point with a search for lower states in our DFT code (263 atoms): 182 s on 32 vCPUs (AMD EPYC).", "sketches of the reaction's routes from a model of springs, 2 runs: 2 to 4 s each on 2 vCPUs (AMD EPYC).", "searches for saddles and their ends with a learned potential, and not DFT, 2 runs (264 atoms): 19 to 44 s each on one shared H100.", "r²SCAN single point in our DFT code, 7 runs (264 atoms): 160 to 521 s each on 16 vCPUs (AMD EPYC, Intel Xeon 6975P-C, Intel Xeon Platinum 8259CL, Intel Xeon Platinum 8488C).", "r²SCAN relaxation of a reaction's end in our DFT code, 5 runs (264 atoms): 326 to 615 s each on 16 vCPUs (AMD EPYC, AMD EPYC 9R45, Intel Xeon 6975P-C).", "search of the reaction's routes with the learned potential PET-MAD, 2 runs (264 atoms): 1,429 to 1,529 s each on 16 vCPUs (AMD EPYC).", "r²SCAN relaxation of a reaction's end in our DFT code, 9 runs (262 to 264 atoms): 16 to 51 s each on one H100.", "r²SCAN elastic band in our DFT code, 2 runs (264 atoms): 112 to 131 s each on one H100.", "r²SCAN single point with a search for lower states in our DFT code, 4 runs (262 to 264 atoms): 17 to 21 s each on one H100.", "HSE06 relaxation in our DFT code (263 atoms): 33 s on one H200.", "HSE06 single point with a search for lower states in our DFT code, 4 runs (263 to 264 atoms): 1,140 to 5,157 s each on 32 vCPUs (AMD EPYC, Intel Xeon).", "HSE06 relaxation of a reaction's end in our DFT code, 3 runs (262 to 264 atoms): 743 to 1,711 s each on 32 vCPUs (AMD EPYC, Intel Xeon).", "HSE06 elastic band in our DFT code (264 atoms): 20,753 s on 60 vCPUs (Intel Xeon).", "HSE06 single point with a search for lower states in our DFT code (262 atoms): 58 s on one H100.", "HISS single point with a search for lower states in our DFT code, 4 runs (263 to 264 atoms): 1,382 to 3,019 s each on 32 vCPUs (AMD EPYC, Intel Xeon).", "HISS single point with a search for lower states in our DFT code (262 atoms): 77 s on one H100.", "RPBE single point with a search for lower states in our DFT code, 5 runs (262 to 264 atoms): 13 to 16 s each on one H100.", "r²SCAN+rVV10 single point with a search for lower states in our DFT code, 5 runs (262 to 264 atoms): 14 to 18 s each on one H100.", "LC-ωPBE single point with a search for lower states in our DFT code, 4 runs (263 to 264 atoms): 3,258 to 8,964 s each on 32 vCPUs (AMD EPYC, Intel Xeon).", "LC-ωPBE single point with a search for lower states in our DFT code (262 atoms): 126 s on one H100.", "r²SCAN displacements of hydrogen in our DFT code, 3 runs (264 atoms): 1,802 to 2,899 s each on 16 vCPUs (AMD EPYC 9755, Intel Xeon 6975P-C)."]}